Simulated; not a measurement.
{"material": "amorphous Ni₆₁Si₂₃Mg₁₆", "nominal_atomic_percent": {"Mg": 16.0, "Ni": 61.0, "Si": 23.0}, "how_its_cells_were_made": "The learned potential PET-MAD-S 1.6 cooled 6 melts of about 100 atoms (starting temperature 1700 to 1900 K) at 19 to 21 K/ps, with its pressure corrected to DFT's, to 45% of their starting temperature, and then to 300 K in a few ps. VASP, in r²SCAN at one k-point, without spin, then relaxed each glass's atoms and volume at 0 K. So fast a quench leaves more disorder than a real glass has, and the composition may really crystallise or unmix.", "cell": "Number 6 of 6. One cell's values scatter about the glass's.", "atoms_in_the_cell": {"Mg": 16, "Ni": 61, "Si": 23}, "structure": {"method": "A learned potential's quench, relaxed in r²SCAN by VASP.", "cubic_cell_side_angstrom": 10.64, "positions_angstrom": {"Mg": [[8.25, 7.03, 5.94], [7.05, 2.0, 10.11], [2.52, 9.73, 10.08], [0.94, 1.7, 3.65], [7.3, 7.41, 8.5], [9.41, 3.16, 9.01], [3.02, 3.62, 1.91], [9.12, 1.75, 1.97], [9.78, 9.29, 1.9], [0.43, 7.04, 3.63], [9.66, 2.0, 6.33], [4.72, 9.59, 5.79], [4.32, 8.14, 1.4], [5.56, 7.4, 4.18], [0.38, 4.55, 5.81], [1.36, 6.02, 7.86]], "Ni": [[5.33, 2.52, 1.32], [1.36, 5.67, 1.33], [3.09, 8.42, 3.68], [9.47, 6.31, 1.6], [6.7, 1.27, 2.84], [3.94, 4.97, 4.32], [4.78, 0.79, 9.83], [8.77, 4.06, 0.64], [2.93, 8.07, 7.75], [6.75, 8.31, 1.81], [1.5, 1.99, 6.35], [8.89, 0.62, 4.36], [9.59, 1.0, 10.31], [0.85, 9.69, 3.68], [0.61, 3.26, 0.54], [9.51, 3.16, 4.12], [9.9, 7.42, 8.64], [3.11, 2.03, 8.55], [5.45, 1.26, 7.55], [2.27, 7.04, 10.04], [2.83, 0.22, 4.73], [4.32, 3.48, 10.1], [5.13, 9.86, 3.27], [8.94, 5.43, 3.86], [8.42, 8.06, 0.08], [8.32, 0.96, 8.11], [6.32, 6.63, 0.15], [0.08, 5.27, 9.91], [1.7, 8.28, 1.59], [7.3, 9.31, 5.34], [9.21, 9.39, 7.23], [3.06, 1.44, 0.61], [0.9, 0.33, 1.17], [7.34, 2.58, 4.82], [5.3, 1.22, 4.91], [7.3, 3.01, 7.35], [1.16, 3.39, 8.4], [7.68, 10.44, 0.92], [0.5, 10.44, 5.91], [5.3, 7.6, 7.23], [2.66, 10.49, 7.35], [5.98, 9.17, 10.14], [4.03, 1.32, 2.85], [2.45, 6.58, 5.45], [7.0, 4.58, 9.22], [6.74, 9.74, 7.67], [5.25, 3.45, 5.89], [0.22, 7.68, 6.25], [2.9, 4.05, 6.66], [3.97, 5.71, 0.46], [10.49, 9.48, 9.94], [5.24, 5.36, 2.39], [3.1, 2.8, 4.5], [0.26, 0.69, 8.16], [6.51, 5.33, 7.01], [9.06, 5.32, 7.75], [8.4, 7.8, 3.53], [1.59, 4.62, 3.67], [6.51, 5.08, 4.5], [7.37, 3.73, 2.58], [3.88, 5.52, 8.55]], "Si": [[6.25, 4.41, 0.62], [7.22, 0.78, 6.15], [2.99, 6.31, 2.78], [5.33, 3.19, 3.57], [8.27, 4.4, 5.8], [5.14, 3.55, 8.09], [10.36, 4.33, 2.39], [4.42, 5.73, 6.33], [4.62, 9.72, 8.36], [0.15, 7.42, 0.14], [0.81, 9.09, 7.93], [8.27, 9.86, 9.43], [7.33, 6.13, 2.4], [8.59, 5.91, 10.06], [2.65, 10.28, 2.38], [3.66, 1.72, 6.35], [7.43, 9.88, 3.2], [1.22, 1.55, 9.92], [4.52, 7.45, 9.49], [9.59, 9.15, 4.9], [2.09, 8.83, 5.64], [2.28, 4.56, 10.02], [5.44, 0.18, 1.21]]}}, "density": {"method": "The volume that VASP's r²SCAN gave after the learned potential's quench.", "known_error": "Against 31 measured amorphous metals it was 3% high on average, and its root-mean-square error in a change was 9%.", "g_per_cm3": 6.36}, "resistivity": {"method": "Calculated by the Kubo–Greenwood formula, in r²SCAN without spin, by our plane-wave PAW DFT code, at 500 eV on a shifted 3×3×3 mesh. The formula's delta function is broadened to a half-width of 0.1 eV at 1/e of its height. The conductivity is averaged over the axes. The structure is VASP's relaxed one, with no thermal motion, so the temperature enters only by the Fermi function. Spin–orbit coupling, localisation beyond the cell, and a real sample's impurities, voids and surfaces are left out.", "known_error": "It narrowly missed our bar on 93 measured amorphous metals with under 40% of Mn, Fe and Co. It was about 10% low on average, and the root-mean-square error of the logarithm was 26% (32% among films), against 53% for one constant. By a split made afterwards, the 71 that are based on transition metals give 21% against 28%, with 83% of clearly different pairs in the right order, where our bar is 85%. All ten that measure over 300 µΩ cm came out at 0.4 to 0.7 of that. Only one of the 93 held nitrogen, and none was a boride or phosphide of an early transition metal.", "at_300_k_microohm_cm": 119.0, "at_other_broadenings_microohm_cm": {"0.05 eV": 134.0, "0.2 eV": 126.0, "0.4 eV": 145.0}, "notes_on_the_results": {"cautions": ["Among the checked alloys that were calculated at 100 to 200 µΩ cm, one constant did as well as this method (22%), so a small difference from another such alloy may not be real."]}}, "density_of_states": {"method": "Our sums over the same levels, in r²SCAN without spin, by our plane-wave PAW DFT code, each broadened by exp(−x²/s²) with s = 0.15 eV, and counting both spins.", "known_error": "It wasn't checked against measurements. A measured Sommerfeld coefficient is larger than the bare one, by the electrons' coupling to vibrations and spins.", "at_the_fermi_level_per_ev_and_atom": 0.54}, "run_times": ["r²SCAN ground state and Kubo–Greenwood sums in our DFT code (100 atoms): 164 s on 16 vCPUs (AMD EPYC)."]}